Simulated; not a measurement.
{"formula": "Lu2Ge2O7", "space_group": "P-1", "property": "point defect", "of": {"defect": "Mg on Lu's site", "site": ["Lu", "2i", 0.2313, 0.4462, 0.2434]}, "method": {"name": "DD-RSH-CAM supercell at one k-point, with the atoms held where r²SCAN left them after a search in PBEsol, and corrected for its size", "program": "VASP 6.6.1, with our DFT code for the band gap and the permittivities, and pydefect 0.10.1 for the correction", "known_error": "Four deep acceptors' levels were 0.4 to 1.2 eV deeper than measured."}, "notes": ["VASP then ran DD-RSH-CAM on four of the defect's structures and on the perfect cell, with the atoms held. Those are the states that were stable in r²SCAN or might become so, and the hybrid hasn't tested any other charge. The valence-band top is the perfect cell's highest level, moved by r²SCAN's step from its k-point to the true top, and the gap of 6.9 eV is DD-RSH-CAM's by our DFT code. DD-RSH-CAM's share of exact exchange falls from 100% at short range to 27% at long range, which is the inverse of the crystal's electronic permittivity, and is half way between at 0.3 Å.", "This Mg has no valence electron left to give once the defect's charge is −1, so at +1 the further holes are on the host's atoms. Only the nearest neighbours are listed, so longer bonds may be left out.", "The remaining notes are on the crystal's structure and ground state.", "The gap in r²SCAN is typically 20 to 30% too narrow, by our tests."], "caution": "Some of these results are doubtful; see the notes after them.", "structure": {"cell": {"a": 6.583, "b": 6.795, "c": 6.824, "alpha": 83.87, "beta": 63.16, "gamma": 82.19}, "sites": [["Lu", "2i", 0.2313, 0.4462, 0.2434], ["Lu", "2i", 0.2447, 0.8444, 0.8366], ["Ge", "2i", 0.2302, 0.9387, 0.3514], ["Ge", "2i", 0.298, 0.3336, 0.7299], ["O", "2i", 0.0385, 0.9008, 0.6403], ["O", "2i", 0.1369, 0.1613, 0.9271], ["O", "2i", 0.1435, 0.4632, 0.5959], ["O", "2i", 0.2555, 0.7657, 0.1692], ["O", "2i", 0.3516, 0.5114, 0.87], ["O", "2i", 0.3921, 0.1442, 0.2453], ["O", "2i", 0.4481, 0.7937, 0.4518]], "relaxed_in": "r²SCAN", "starting_structure": "a calculated one from the Open Quantum Materials Database"}, "values": {"host_band_gap_eV": 6.91, "stable_charges": [1, 0, -1], "further_charges_may_be_stable": true, "transition_levels": [{"charges": "+1/0", "above_valence_band_eV": 1.24, "below_conduction_band_eV": 5.68}, {"charges": "0/-1", "above_valence_band_eV": 2.27, "below_conduction_band_eV": 4.64}]}, "ground_state": {"method": "r²SCAN", "program": "our DFT code", "energy_above_hull_meV_per_atom": 46, "magnetic_order": "none"}, "notes_on_the_results": {"notes": ["Charges from +3 to −1 were calculated, in a supercell of 88 atoms whose images lie 9.9 Å apart. There, at one mean-value k-point, away from Γ, VASP relaxed 16 defect structures with PBEsol, and then, with r²SCAN, the best at each charge that the defect held. A relaxation stops, often at its first step in the second functional, once it is predicted to gain under 4 meV more in the first or 8 meV in the second, and that gain is counted. One that runs out of steps may have up to 50 meV left. The size correction (after Kumagai and Oba) uses a static permittivity of 11.0 to 14.9 by axis. Of two sites it is on the one that is lowest at a charge of −1, by 0.46 eV in PBEsol. Its other charges were started only there, and on another site its levels may differ.", "As the Fermi level rises through the gap, the defect's charge goes from +1 to 0, then −1. (+1/0) lies 1.24 eV above the valence-band top and 5.68 eV below the conduction-band bottom. (0/−1) lies 2.27 eV above the valence-band top and 4.64 eV below the conduction-band bottom.", "Counting from the valence-band top, the study from r²SCAN's energies, in HSE06's gap of 5.3 eV, has (0/−1) at 1.38 eV. That puts (0/−1) 3.92 eV below HSE06's conduction-band bottom. That study's energy at a charge of 0 isn't plain r²SCAN's, whose self-interaction tends to spread a carrier. The trapped hole's energy is taken from its orbital, as calculated in the same structure without that carrier.", "At a charge of −1, it has 6 O at 2.04 to 2.72 Å, where Lu had 6 O at 2.18 to 2.54 Å. At a charge of 0, with one unpaired electron and 84% of the atoms' spin on one O, it has 6 O at 2.01 to 2.64 Å, where Lu had 6 O at 2.18 to 2.54 Å. At a charge of +1, it has 5 O at 1.93 to 2.26 Å, where Lu had 6 O at 2.18 to 2.54 Å (of which 1 O is now 2.98 Å away), and lies 0.5 Å off the site, and one O atom has moved 2.1 Å off its site, and two O have formed a bond of 1.49 Å.", "At a charge of +1, DD-RSH-CAM leaves a force of 2.4 eV/Å, net of any in the perfect cell, on an atom, so that state might gain up to some tenths of an eV by relaxing. With self-interaction taken out, the study in r²SCAN traps a hole 1.38 eV from the valence-band top, at a charge of 0. Methods can differ by half an eV or more on such a carrier, even on one structure.", "No starting structure put a second hole into the first one's distortion, so a state with two may lie lower than any here, which would deepen its level or add one.", "In the study in r²SCAN, the last hole at a charge of +1 is bound hardly more deeply, if at all, than one that traps itself in the perfect crystal, which gains 0.93 eV with its self-interaction avoided. So it may belong or pass to the host, and that charge may not be stable. In our tests on nine oxides of Zn, Cd or main-group metals, DD-RSH-CAM's gap was always wider than the measured one, by 0.7 eV on average. So this gap may be too wide, and levels may lie nearer one edge or both than is given.", "The remaining notes are on the crystal's structure and ground state.", "The crystal's relaxation began in space group P1 with 22 atoms in the primitive cell, and ended within 0.03 Å of the higher symmetry of space group P-1.", "The crystal lies 46 meV per atom above another structure of this formula, one built by analogy with a form of Ho₂Ge₂O₇, in space group Fd-3m.", "Another structure of this formula, a measured one (COD 1563634) in space group P4_12_12, lies 28 meV per atom below the crystal."]}, "run_times": {"this_property": ["Our DFT code, r²SCAN DFPT permittivity and Born charges with their ground state (22 atoms, 36 k-points, further k-points of its own for the field's response): 48 s on 16 vCPUs (Intel Xeon).", "Our DFT code, RPA@r²SCAN dielectric matrix at one q-point with its ground state (22 atoms, 4 k-points, 1,124 empty bands, 150 eV screening cutoff): 52 s on 16 vCPUs (Intel Xeon).", "Our DFT code, DD-RSH-CAM single point (22 atoms, 3×3×3 k-mesh): 3.5 min on 16 vCPUs (Intel Xeon).", "Our DFT code, DD-RSH-CAM's screened stand-in single point with band energies (22 atoms, 3×3×3 k-mesh, bands at 1 k-point): 2.5 min on 16 vCPUs (Intel Xeon).", "Our DFT code, r²SCAN single point (22 atoms, 36 k-points): 20 s on 4 vCPUs (AMD EPYC).", "Our DFT code, r²SCAN single point (22 atoms, 180 k-points): 25 s on 16 vCPUs (AMD EPYC).", "Our DFT code, HSE06 single point with band energies (22 atoms, 3×3×3 k-mesh, bands at 1 k-point): 1.9 min on 16 vCPUs (AMD EPYC).", "Our DFT code, r²SCAN single point with band energies (22 atoms, 80 k-points, bands at 4 k-points): 16 s on 16 vCPUs (AMD EPYC).", "Our DFT code, r²SCAN DFPT Γ-point phonons, permittivity and Born charges with their ground state (22 atoms, 36 k-points, further k-points of its own for the field's response): 54 s on 16 vCPUs (AMD EPYC).", "pydefect, finite-size charge corrections, 29 runs: 1 to 4 s each on 4 vCPUs, summing to 64 s.", "Its runs, timed or not, include those on the perfect crystal, and the semilocal search for the defect's structures."]}}